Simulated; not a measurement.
{"formula": "La4IrS3", "space_group": "Cmmm", "property": "relaxed structure and formation energy", "method": {"name": "r²SCAN+rVV10", "program": "dft"}, "notes": ["A learned potential took the relaxation's first steps, and DFT finished it. No distortion of lower symmetry was looked for, except any that an order of spins or orbitals brings, so the crystal may be unstable against one.", "The values with spin–orbit coupling rest on a further run, with no atom moved. All the others leave it out.", "The hull is built from a list of measured and predicted phases of these elements, in the same method. Most of those were relaxed by a learned potential and then loosely by DFT, which in a few left the potential's cell as it was.", "In our tests the cohesive energies of 22 transition metals missed by 0.4 eV per atom on average, and a compound carries its elements' errors in proportion.", "The states at the Fermi level are averaged over about 0.1 eV.", "A label such as La1 counts that element's sites, in the structure's order.", "The formation energy is relative to double hcp La, fcc Ir and orthorhombic S₈."], "values": {"formation_energy_eV_per_atom": -2.005, "energy_above_hull_meV_per_atom": 32, "cohesive_energy_eV_per_atom": 6.22, "band_gap_eV": 0.0, "states_at_fermi_level_per_eV_per_atom": 0.66, "unenhanced_sommerfeld_coefficient_mJ_per_K2_per_mol_of_atoms": 1.55, "density_g_per_cm3": 6.75, "volume_Å3_per_atom": 25.97, "magnetic_order": "none", "formation_energy_with_spin_orbit_eV_per_atom": -1.996, "band_gap_with_spin_orbit_eV": 0.0, "states_at_fermi_level_with_spin_orbit_per_eV_per_atom": 0.61, "dimensions_of_bonding": 3, "is_polar": false, "nearest_neighbours_Å": {"La–Ir": 2.84, "La–S": 2.94}, "neighbours": {"La1": "2 Ir at 2.84 Å and 4 S (2 at 3.01 and 2 at 3.04 Å)", "La2": "5 S (4 at 2.94 and 1 at 2.98 Å) and 1 Ir at 3.02 Å", "Ir": "6 La (4 at 2.84 and 2 at 3.02 Å) [octahedron]", "S1": "6 La (2 at 2.98 and 4 at 3.04 Å)", "S2": "6 La (4 at 2.94 and 2 at 3.01 Å)"}, "shortest_distances_of_other_pairs_Å": {"La–La": 3.92}, "lowest_mixture_of_other_formulas": [{"formula": "LaS", "space_group": "Fm-3m", "share_of_atoms": 0.75, "formation_energy_eV_per_atom": -2.466, "structure_is_from": "the Materials Project"}, {"formula": "LaIr", "space_group": "P6_3/mmc", "share_of_atoms": 0.25, "formation_energy_eV_per_atom": -0.748, "structure_is_from": "Alexandria"}], "energy_above_that_mixture_meV_per_atom": 32}, "structure": {"cell": {"a": 8.397, "b": 12.011, "c": 4.12}, "sites": [["La", "4g", 0.2664, 0, 0], ["La", "4j", 0, 0.2485, 0.5], ["Ir", "2c", 0.5, 0, 0.5], ["S", "2d", 0, 0, 0.5], ["S", "4e", 0.25, 0.25, 0]], "relaxed_in": "r²SCAN+rVV10", "before_relaxation": {"source": "a calculated one from the Alexandria database", "space_group": "Cmmm", "cell": {"a": 8.471, "b": 11.917, "c": 4.144}, "sites": [["La", "4g", 0.2597, 0, 0], ["La", "4j", 0, 0.2517, 0.5], ["Ir", "2c", 0.5, 0, 0.5], ["S", "2d", 0, 0, 0.5], ["S", "4e", 0.25, 0.25, 0]]}}, "notes_on_the_results": {"notes": ["Through its 4 S, La1 shares edges with 5 La, and corners with 10 La (La–S–La 85 to 180°). Through its 5 S, La2 shares edges with 8 La, and corners with 9 La (La–S–La 88 to 180°). That count leaves out Ir.", "Another structure of this formula, one built by analogy with a form of La₄GaS₃, in space group I4/mmm, lies 11 meV per atom above the crystal.", "No lower state came from starting with parallel or opposed spins."], "on_the_method": {"known_error": "On compounds with a large volume per atom in our tests, it missed measured formation enthalpies by 0.06 eV per atom and volumes by 1.7% on average. Its competing phases and elements may have used any of our builds. Put on one zero, their energies agreed within 0.13 meV per atom in nine of ten, but about one magnetic run in fifty ended in another state."}}, "run_times": {"relaxation_and_ground_state": ["The learned potential PET-MAD, first guess at the structure, which DFT may not use (8 atoms): 17 s on 4 vCPUs (Intel Xeon).", "r²SCAN+rVV10 single point, 6 runs (8 atoms): from 10 s (144 k-points, light settings) to 19 s (144 k-points, spin-polarised, light settings) on 4 vCPUs, summing to 94 s.", "r²SCAN+rVV10 single point, 5 runs: from 9 s (8 atoms, 432 k-points) to 25 s (16 atoms, 72 k-points, spin-polarised, light settings) on 16 vCPUs, summing to 86 s.", "r²SCAN+rVV10 relaxation, 2 runs (8 atoms, 7 steps): 11 s (225 k-points) and 17 s (432 k-points) on 16 vCPUs (AMD EPYC).", "r²SCAN+rVV10 single point with band energies (8 atoms, 240 k-points, bands at 188 k-points): 9 s on 16 vCPUs (AMD EPYC).", "r²SCAN+rVV10 single point with density of states (8 atoms, 96 k-points, 768-point k-mesh for the density of states): 8 s on 16 vCPUs (AMD EPYC).", "r²SCAN+rVV10+SOC single point with density of states (8 atoms, 96 k-points, 768-point k-mesh for the density of states): 30 s on 16 vCPUs (AMD EPYC).", "Together these used 50 vCPU-minutes."]}}